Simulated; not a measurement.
{"formula": "LaIr2Si2", "space_group": "P4/nmm", "property": "electric field gradients and quadrupole couplings", "method": {"name": "r²SCAN", "program": "dft", "known_error": "These runs use's own PAW data, which differ from the ground state's."}, "notes": ["The gradients are for atoms at rest. Vzz is the tensor's principal value of largest size. A coupling is the size of eQVzz/h, for the isotope's tabulated quadrupole moment Q (Stone, IAEA, INDC(NDS)-0833, 2021). A site's number counts its element's sites in the structure's order.", "Spin–orbit coupling is left out, which can move the gradients at and beside Ir. In our tests it moved some heavy elements' by next to nothing, and Bi's in Bi₂Se₃ by over half.", "The remaining notes are on the crystal's structure and ground state.", "A real form can lie above another if it is made at high pressure or temperature. DFT can also misrank two forms, as r²SCAN puts rutile above anatase, and hcp Co above bcc."], "caution": "Some of these results are doubtful; see the notes after them.", "values": {"sites": {"La": {"Vzz_1e21_V_per_m2": 5.64, "asymmetry": 0.0, "isotope": "139La", "quadrupole_coupling_size_MHz": 28.1, "highest_NQR_line_MHz": 6.02}, "Ir1": {"Vzz_1e21_V_per_m2": 8.81, "asymmetry": 0.0, "Vzz_axis": "along c", "isotope": "191Ir", "quadrupole_coupling_size_MHz": 174, "highest_NQR_line_MHz": 86.9}, "Ir2": {"Vzz_1e21_V_per_m2": -4.51, "asymmetry": 0.0, "Vzz_axis": "along c (towards a neighbouring Si)", "isotope": "191Ir", "quadrupole_coupling_size_MHz": 89.0, "highest_NQR_line_MHz": 44.5}, "Si1": {"Vzz_1e21_V_per_m2": -2.5, "asymmetry": 0.0}, "Si2": {"Vzz_1e21_V_per_m2": -1.71, "asymmetry": 0.0}}}, "structure": {"origin_choice": 2, "cell": {"a": 4.202, "c": 9.97}, "sites": [["La", "2c", 0.25, 0.25, 0.2565], ["Ir", "2a", 0.75, 0.25, 0], ["Ir", "2c", 0.25, 0.25, 0.6263], ["Si", "2b", 0.75, 0.25, 0.5], ["Si", "2c", 0.25, 0.25, 0.873]], "relaxed_in": "r²SCAN", "starting_structure": "a calculated one from the Materials Project"}, "ground_state": {"method": "r²SCAN", "program": "dft", "energy_above_hull_meV_per_atom": 22, "magnetic_order": "none"}, "notes_on_the_results": {"notes": ["By Löwdin's projections in the DFT code, Ir1's d orbitals hold 8.07 electrons, and dxy + dx²−y² − (dxz + dyz)/2 − dz² is −0.22, with z along the axis of Vzz; Ir2's d orbitals hold 8.10 electrons, and dxy + dx²−y² − (dxz + dyz)/2 − dz² is −0.04, with z along the axis of Vzz. These counts move charge from anions to cations, so they compare only between sites with like neighbours, and to about 0.03 electron. A positive imbalance makes Vzz more positive, but uneven p orbitals, which aren't counted, often outweigh it.", "The gradient at Ir1 and Ir2 is less sure than the known error says.", "At La, Si1 and Si2, a coarser mesh of k-points may change the gradient by up to a quarter, or by 0.04 × 10²¹ V/m² where it is small.", "The remaining notes are on the crystal's structure and ground state.", "The crystal lies 22 meV per atom above another structure of this formula, a measured one (COD 1539359) in space group I4/mmm."]}, "run_times": {"this_property": ["r²SCAN single point with electric field gradients (10 atoms, 2,250 k-points): 2.0 min on 4 vCPUs (Intel Xeon).", "r²SCAN single point with electric field gradients on a coarser k-mesh as a check (10 atoms, 1,024 k-points): 48 s on 4 vCPUs (Intel Xeon).", "r²SCAN single point (10 atoms, 486 k-points): 15 s on 4 vCPUs (AMD EPYC).", "Together these used 12 vCPU-minutes."]}}